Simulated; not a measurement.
{"formula": "PtCu8Au2", "space_group": "Immm", "property": "optical response and colour of a metal", "method": {"name": "r²SCAN", "program": "dft", "known_error": "In our tests on 21 metals, its reflectance near 633 nm missed the measured one by 4 percentage points in the median, but by 19 to 28 in copper, TiN and AuAl₂, and in an earlier test by 38 in VN."}, "notes": ["The spectrum is that of independent particles, without local fields or spin–orbit coupling. The free electrons' damping isn't calculated, but taken as 0.1 eV. The transitions between bands are smeared by 0.1 eV, and their lifetimes, which would smooth peaks and dips, are left out.", "A reflectance is a flat surface's at normal incidence, and the colour is that of its mirror reflection in daylight. They and ε are means over polarisations. The film is free-standing and has that mean ε, and the sunlight is AM1.5G. The sphere is far smaller than the wavelength, and a value for a range is a mean over photon energy.", "r²SCAN puts the filled d bands of Cu too high, so any transitions from them begin too low, in a true metal by some tenths of an eV.", "The lowest plasmon is taken as the first energy at which ε₁ rises through zero with an ε₂ under 2, or under 5 if that zero is sharp."], "structure": {"cell": {"a": 3.65, "b": 7.75, "c": 10.548}, "sites": [["Pt", "2a", 0, 0, 0], ["Cu", "4h", 0, 0.2678, 0.5], ["Cu", "4j", 0.5, 0, 0.1749], ["Cu", "8l", 0, 0.2447, 0.1686], ["Au", "4i", 0, 0, 0.3575]], "relaxed_in": "r²SCAN", "starting_structure": "a calculated one from the Alexandria database"}, "values": {"unscreened_plasma_energy_of_free_electrons_eV": 6.37, "least_unscreened_plasma_energy_over_polarisations_eV": 6.09, "polarisation_of_plasmon_and_onset": "none, as they are those of the mean ε", "lowest_plasmon_eV": null, "interband_onset_eV": null, "reflectance_percent": {"450 nm": 56, "550 nm": 62, "633 nm": 66, "650 nm": 67}, "permittivity_at_633_nm": {"ε1": -10, "ε2": 14}, "interband_ε2": {"0.5 eV": 81, "0.75 eV": 41, "1 eV": 26, "1.25 eV": 16, "1.5 eV": 14, "2 eV": 13, "3 eV": 8.8, "5 eV": 4.7}, "plasmonic_quality_−ε1/ε2_at_633_nm": 0.74, "colour_CIELAB": {"L*": 83, "a*": 1, "b*": 6, "C*": 6}, "sunlight_absorbed_by_an_opaque_piece_percent": 28, "daylight_through_a_10_nm_film_percent": 31, "width_of_hyperbolic_range_eV": 0.0, "absorption_of_a_small_sphere_in_water_um2_per_um3": {"400 to 700 nm": 22, "700 to 1350 nm": 4.0}, "mean_interband_ε2_from_800_to_2500_nm": 30}, "ground_state": {"method": "r²SCAN", "program": "dft", "energy_above_hull_meV_per_atom": 82, "magnetic_order": "none"}, "notes_on_the_results": {"notes": ["The free electrons' plasma energy is 6.37 eV (6.1 along a, 6.5 along b and 6.5 along c). The mean ε₁ first rises through zero at 8.22 eV, but with an ε₂ of 2.7 that is too damped to count as a plasmon. With such a loss a zero counts only if its width is under a fifth of its energy, and this one's width is more than that energy. The mean ε has no plasmon up to 24 eV.", "The mean ε₂ of the transitions between bands is already over 1 at 0.3 eV, the lowest energy that is looked at, so no onset is given.", "At 633 nm, depending on the polarisation, it reflects 65% along a, 68% along b and 65% along c, a contrast of 3 points.", "The absorption of a small sphere of it in water has no strong, clear peak between 0.5 and 5 eV, but rises to 91 μm² per μm³ by 5 eV. The sphere's plasmon needs ε₁ near −3.5 and a small ε₂."]}, "run_times": {"this_property": ["r²SCAN single point with independent-particle optics (11 atoms, 400 k-points, 100-point k-mesh for the optics, 158 bands, k·p interpolation between the k-points): 2.4 min on 4 vCPUs (Intel Xeon)."]}}